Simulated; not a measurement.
{"formula": "FeNi3", "space_group": "C2/m", "property": "magnetic ground state among collinear orders", "method": {"name": "r²SCAN", "program": "dft", "known_error": "On metals of V to Ni other than oxides and halides in our tests, it told rightly whether a magnet has a net moment or is an antiferromagnet in 82 of 96, made strong magnets' net moments 14% too large on average, and gave moments to 13 of 22 that have no magnetic order. Its competing phases and elements may have used one too. Put on one zero, their energies agreed within 0.13 meV per atom in nine of ten, but about one magnetic run in fifty ended in another state."}, "notes": ["The moments are spins alone, and a site's is that within a sphere whose radius is about 0.4 of its atom's shortest bond.", "A label such as Ni1 counts that element's sites, in the structure's order.", "Moments that are too large can reverse the polarisation's sign, as they do in iron.", "r²SCAN puts the magnetic metals Cr, Fe and Co too low in energy beside many of their compounds, so one that has been made can seem unstable, most of all where that element is among its competing phases.", "In our tests r²SCAN made most magnetic metals' net moments too large, a few by over half. A weak moment can be several times too large, and even a large one may not be real."], "caution": "Some of these results are doubtful; see the notes after them.", "structure": {"cell": {"a": 8.225, "b": 2.484, "c": 4.32, "beta": 99.79}, "sites": [["Fe", "2a", 0, 0, 0], ["Ni", "2d", 0, 0.5, 0.5], ["Ni", "4i", 0.2495, 0, 0.7445]], "relaxed_in": "r²SCAN", "starting_structure": "a calculated one from the Alexandria database"}, "values": {"magnetic_order": "ferromagnetic", "kind_of_order_is_decided_in_this_method": true, "net_moment_μB_per_formula_unit": 5.07, "magnetisation_T": 1.36, "site_moments_μB": {"Fe": 3.04, "Ni1": 0.75, "Ni2": 0.79}, "spin_polarisation_at_fermi_level_percent": -70, "list_of_orders": [{"order": "parallel spins", "energy_meV_per_magnetic_atom": 0}, {"order": "spins opposed in none of the Fe–Fe pairs at 2.48 Å, none at 4.29 Å and half at 4.32 Å", "energy_meV_per_magnetic_atom": 34}, {"order": "spins opposed in none of the Fe–Fe pairs at 2.48 Å, none at 4.29 Å and all at 4.32 Å", "energy_meV_per_magnetic_atom": 70}, {"order": "spins opposed in none of the Fe–Fe pairs at 2.48 Å, all at 4.29 Å and none at 4.32 Å", "energy_meV_per_magnetic_atom": 78}, {"order": "spins opposed in all of the Fe–Fe pairs at 2.48 Å, half at 4.29 Å and none at 4.32 Å", "energy_meV_per_magnetic_atom": 118}]}, "measured": ["Measured on FeNi3 (Pm-3m): ordered moment 2.75 μB (for Fe, neutron diffraction).", "Measured on Fe0.25Ni0.75 (Pm-3m): ordered moment 3.1 μB (single crystal, for Fe, 300 K, atomically ordered, neutron scattering).", "Measured on FeNi3 (Pm-3m): ordered moment 3 μB (for Fe, ordered alloy, approximate value, neutron scattering).", "Measured on Ni3Fe (Pm-3m): saturation magnetisation 1.21 T (aged for maximum atomic ordering, approximate value).", "Measured on FeNi3 (Cu3Au (L1_2) type, ordered, Pm-3m): saturation magnetisation 1.265 T (298 K).", "Measured on FeNi3 (phase not stated): saturation magnetisation 1.22 T.", "Measured on Fe0.25Ni0.75 (Pm-3m): saturation moment per atom 1.22 μB (single crystal, 300 K, atomically ordered, volume magnetization).", "Measured on Ni3Fe (Cu3Au type, Pm-3m): saturation moment per atom 1.2 μB (ordered, approximate)."], "ground_state": {"method": "r²SCAN", "program": "dft", "energy_above_hull_meV_per_atom": 83}, "notes_on_the_results": {"notes": ["By their coarse meshes of k-points, the list's energies can be several meV off.", "The polarisation is averaged over about 0.1 eV, and is negative since it favours the minority spin.", "The crystal lies 83 meV per atom above another structure of this formula, a measured one (COD 9013941) in space group Pm-3m.", "This is the lowest state found from 12 collinear starts. The list's distances and energies, per Fe or Ni atom, are from rougher runs with fewer k-points, on the structure relaxed from parallel spins. With the two compared states relaxed and with the full k-points, the best other state of short period lies 67 meV per Fe or Ni atom higher. An order that turns over less often, as with two layers up and two down, lies closer to parallel spins, at +31 meV per Fe or Ni atom with the full k-points, but isn't counted as the best other state. The list leaves out further states, from +87 up."]}}